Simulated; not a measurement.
{"subject": "Diffusion of one P adatom on Ag(110)", "series": ["Adatoms on Ag(110), in which the adatom changes", "P adatoms on metals' fcc (110) faces, in which the substrate's metal changes"], "substrate": "The cell has Ag₈₄ and one adatom, in 11.53 × 12.23 Å at 90°, and is 24.1 Å high. It was cut from the fcc crystal (a = 4.077 Å in r²SCAN+rVV10), with close-packed rows along x, and its lowest 36 atoms are held. The clean slab was relaxed in each semilocal method, also from one random shake, which found nothing lower by over 0.02 eV. No other reconstruction was tried, whatever the real face does.", "method": {"r²SCAN+rVV10": "Plane-wave PAW in the DFT code, with a cutoff of 450 eV (the middle of a smooth one), 3 × 3 k-points centred on Γ, Gaussian smearing of 0.15 eV extrapolated to zero, and a dipole correction. Sites and saddles were run without spin, unless a test of each found a lower magnetic state. Each site and saddle is converged to 0.03 eV/Å on DFT's own forces, and each saddle's DFT curvature along its path is negative or nearly zero, unless a doubt says otherwise. Forces had an SCF tolerance of 1e-6 eV an atom, which is looser than the default. Each energy had the default, and the program's search for lower electronic states.", "PBEsol": "Converged in the same way at its own lattice constant (-0.6%), with a cutoff of 420 eV. Its points began at r²SCAN+rVV10's, and it had no search of its own for other sites or paths.", "RPBE": "Converged in the same way at its own lattice constant (+3.3%), with a cutoff of 420 eV. Its points began at r²SCAN+rVV10's, and it had no search of its own for other sites or paths.", "search": "The learned potential PET-MAD-S v1.6.0, corrected to this case's 11 r²SCAN+rVV10 points, proposed the structures. From 7 unlike places it found 1 site and traced 2 paths between sites. Exchange with the surface's atoms isn't covered. Every energy here is DFT's, but which sites a saddle joins, and the stability of each point in other directions, rest on that corrected potential.", "left_out": "The energies have no zero-point or thermal part, and no spin–orbit coupling. The cell is neutral, and the surface has no defects but those named."}, "known_errors": ["Against 87 measured barriers on flat faces, mostly of metals, r²SCAN+rVV10's median error is 26% (0.08 eV), more often too high than too low, which misses our mark of 20%. Between cases that share an adatom or a substrate and differ by over 0.1 eV, it has the right order in 169 of 186 pairs, with a mean error of 47% of the mean difference. The measurements have errors too, and those of different laboratories sometimes differ severalfold. On the 67 that all three have, the median errors are 25% in r²SCAN+rVV10, 26% in PBEsol and 19% in RPBE.", "Against 26 measured adsorption energies of metal atoms, nearly all on metals, r²SCAN+rVV10's median error is 26% (0.53 eV; always guessing the measured median gives 15%), and it binds too strongly in 21. That misses our mark of 10%.", "A harder search from other starts, begun on another potential, was made for 24 random cases of this sort. It changed none of 31 barriers by over 0.03 eV, and 2 more had a value in only one of the searches. Rearranged structures are only met by chance, and it met one over 0.1 eV below the usual search's lowest in 1 of those cases. In one its lowest site was 1.6 eV (20%) higher.", "In 15 random cases on flat metals, two more layers with a finer k-mesh and more vacuum changed barriers by a mean of 0.01 eV (2% of their mean size) and at most 0.03 eV, and adsorption energies by a mean of 0.04 eV (1% or less of their mean size) and at most 0.14 eV. In 1 case the larger cell gave no barrier. In one more the two cells' lowest sites were unlike structures, 2.8 eV apart.", "In 11 random cases on flat metals, a wider cell changed barriers by a mean of 0.01 eV (3% of their mean size) and at most 0.07 eV, and adsorption energies by a mean of 0.04 eV (1% of their mean size) and at most 0.11 eV. In one more the two cells' lowest sites were unlike structures, 1.1 eV apart."], "meanings": "An adsorption energy is from the clean slab and the free atom, and is negative where the atom binds. A barrier for hopping is the highest saddle on the lowest route that was found from the adatom's lowest site to a copy of it, less that site's energy. A structure counts as rearranged, and not as a site, if an atom of the slab has left its place, or if the adatom lies over 2 Å below where it would touch the slab from above (by covalent radii).", "energies_eV": {"barrier for hopping, in the easiest direction": {"r²SCAN+rVV10": 0.381, "PBEsol": 0.389, "RPBE": 0.325}, "barrier for hopping, in any other direction": {"r²SCAN+rVV10": 1.354, "PBEsol": 1.37, "RPBE": 1.1}, "adsorption energy": {"r²SCAN+rVV10": -3.776, "PBEsol": -4.166, "RPBE": -3.087}}, "agreement_between_methods": ["The barrier for hopping spans 0.064 eV among these 3 methods, or 18% of their mean size.", "The adsorption energy spans 1.079 eV among these 3 methods, or 29% of their mean size.", "They agree on the sign of each energy that more than one of them gives."], "rates_per_second": {"about": "At 25, 100, 250 and 400 °C, for crossing one copy of that saddle from the site that its barrier counts from, by transition-state theory with no tunnelling or recrossing. Every method takes r²SCAN+rVV10's prefactors, which treat the adatom alone, on a held slab, as a quantum harmonic oscillator. The prefactors haven't been checked against measurements, and an error of 0.1 eV in a barrier changes a rate 49-fold at 25 °C and 5.6-fold at 400 °C.", "hopping, in the easiest direction": {"prefactor": "3.3e12, 3.3e12, 3.3e12, 3.3e12 (from vibrations of 4.5, 5.8 and 6.8 THz at the site, and 6.4 and 8.3 THz across the saddle)", "r²SCAN+rVV10": "1.2e6, 2.4e7, 7.1e8, 4.7e9", "PBEsol": "8.8e5, 1.9e7, 6.0e8, 4.1e9", "RPBE": "1.1e7, 1.4e8, 2.5e9, 1.2e10", "fastest_over_slowest": "12, 7.3, 4.1, 3"}, "hopping, in any other direction": {"prefactor": "2.4e12, 2.5e12, 2.5e12, 2.5e12 (from vibrations of 4.5, 5.8 and 6.8 THz at the site, and 8.2 and 8.5 THz across the saddle)", "r²SCAN+rVV10": "3.2e-11, 1.3e-6, 2.3e-1, 1.8e2", "PBEsol": "1.7e-11, 7.7e-7, 1.6e-1, 1.4e2", "RPBE": "6.2e-7, 3.4e-3, 6.3e1, 1.5e4", "fastest_over_slowest": "3.7e4, 4.4e3, 4.0e2, 1.1e2"}}, "routes_in_r²SCAN+rVV10": {"barrier for hopping, in the easiest direction": "The route runs along the close-packed rows. On the corrected potential the route has 1 move, of 2.9 Å, and advances by (2.9, 0.0) Å.", "barrier for hopping, in any other direction": "The route runs across the close-packed rows. On the corrected potential the route has 1 move, of 4.1 Å, and advances by (0.0, 4.1) Å."}, "sites_and_saddles_in_r²SCAN+rVV10": {"lowest site": {"place": "a hollow of the trough", "nearest_neighbours_A": "1 Ag at 2.52, 4 Ag at 2.57", "height_over_the_clean_slab's_outermost_atom_A": 0.97, "most_displaced_atom_of_the_slab": "Ag, by 0.23 Å", "adatom's_Bader_charge_e": -0.44, "adatom's_Hirshfeld_moment_muB": 0.0, "change_in_the_work_function_eV": 0.26, "atoms_around_the_adatom_A": "P 0.00 0.00 0.00; Ag 0.00 0.00 -2.52; Ag 1.46 1.92 -0.89; Ag -1.46 -1.92 -0.89; Ag -1.46 1.92 -0.89; Ag 1.46 -1.93 -0.89; Ag 2.91 0.00 -2.35; Ag -2.92 0.00 -2.36"}, "saddle of the hop in the easiest direction": {"energy_over_the_lowest_site_eV": 0.381, "place": "a long bridge, in the trough", "nearest_neighbours_A": "2 Ag at 2.41, 2 Ag at 2.59", "height_over_the_clean_slab's_outermost_atom_A": 0.87, "most_displaced_atom_of_the_slab": "Ag, by 0.24 Å", "adatom's_Bader_charge_e": -0.39, "adatom's_Hirshfeld_moment_muB": 0.0, "change_in_the_work_function_eV": 0.21, "adatom's_rough_share_of_the_motion_along_the_path": 0.78, "atoms_around_the_adatom_A": "P 0.00 0.00 0.00; Ag 0.00 2.27 -0.80; Ag 0.00 -2.27 -0.80; Ag 1.44 0.00 -2.15; Ag -1.45 0.00 -2.15; Ag 2.88 -2.07 -0.85; Ag 2.88 2.07 -0.85; Ag -2.88 -2.07 -0.85; Ag -2.88 2.07 -0.85"}, "saddle of the hop in another direction": {"energy_over_the_lowest_site_eV": 1.354, "place": "a short bridge, on a row", "nearest_neighbours_A": "2 Ag at 2.30", "height_over_the_clean_slab's_outermost_atom_A": 1.55, "most_displaced_atom_of_the_slab": "Ag, by 0.26 Å", "adatom's_Bader_charge_e": -0.24, "adatom's_Hirshfeld_moment_muB": 0.0, "change_in_the_work_function_eV": 0.35, "adatom's_rough_share_of_the_motion_along_the_path": 0.93, "atoms_around_the_adatom_A": "P 0.00 0.00 0.00; Ag -1.70 0.00 -1.54; Ag 1.70 0.00 -1.54; Ag 0.00 1.98 -2.79; Ag 0.00 -1.98 -2.79; Ag 1.44 4.07 -1.53; Ag -1.44 4.07 -1.53; Ag 1.44 -4.07 -1.53; Ag -1.44 -4.07 -1.53; Ag 1.45 0.00 -4.36; Ag -1.45 0.00 -4.36; Ag 2.91 2.07 -2.91; Ag -2.92 2.07 -2.91; Ag 2.91 -2.07 -2.91; Ag -2.92 -2.07 -2.91"}}, "clean_surface": {"work_function_eV": {"r²SCAN+rVV10": 4.19, "PBEsol": 4.29, "RPBE": 3.98}, "top_layer's_d_band_centre_from_the_Fermi_level_eV": {"r²SCAN+rVV10": {"Ag": -4.32}}}, "free_atom": {"moment_muB": {"r²SCAN+rVV10": 3.0, "PBEsol": 3.0, "RPBE": 3.0}}, "run_times": ["r²SCAN+rVV10 relaxation of a bulk metal in the DFT code (1 atoms): 8 s on 8 vCPUs (AMD EPYC).", "r²SCAN+rVV10 relaxation of a clean slab (84 atoms): 518 s on 16 vCPUs (AMD EPYC).", "search for sites and paths on the learned potential PET-MAD-S v1.6.0 (85 atoms): 175 s on 8 vCPUs (AMD EPYC).", "r²SCAN+rVV10 single points that steer the search in the DFT code, 2 runs (85 atoms): 11 to 25 s each on one H100.", "search for sites and paths on the learned potential PET-MAD-S v1.6.0, corrected to the DFT points so far, 2 runs (85 atoms): 272 to 350 s each on 8 vCPUs (AMD EPYC, Intel Xeon).", "r²SCAN+rVV10 points that settle a minimum, and its search for lower states, in the DFT code (85 atoms): 46 s on one H100.", "r²SCAN+rVV10 points that settle a saddle, and its search for lower states, in the DFT code, 2 runs (85 atoms): 55 to 60 s each on one H100.", "r²SCAN+rVV10 single point of a clean slab, with the search for lower states, in the DFT code (84 atoms): 584 s on 16 vCPUs (AMD EPYC).", "r²SCAN+rVV10 states of a free atom in the DFT code (1 atoms): 36 s on 8 vCPUs (AMD EPYC).", "r²SCAN+rVV10 single points for the adatom's vibrations in the DFT code, 3 runs (85 atoms): 23 to 25 s each on one H100.", "PBEsol relaxation of a bulk metal in the DFT code (1 atoms): 8 s on 8 vCPUs (AMD EPYC).", "PBEsol relaxation of a clean slab, 2 runs (84 atoms): 24 to 316 s each on 16 vCPUs (AMD EPYC).", "PBEsol single point of a clean slab, with the search for lower states, in the DFT code (84 atoms): 492 s on 16 vCPUs (AMD EPYC).", "PBEsol states of a free atom in the DFT code (1 atoms): 12 s on 8 vCPUs (AMD EPYC).", "PBEsol points that settle a minimum, and its search for lower states, in the DFT code (85 atoms): 37 s on one H100.", "PBEsol points that settle a saddle, and its search for lower states, in the DFT code, 2 runs (85 atoms): 31 to 36 s each on one H100.", "RPBE relaxation of a bulk metal in the DFT code (1 atoms): 8 s on 8 vCPUs (AMD EPYC).", "RPBE relaxation of a clean slab, 2 runs (84 atoms): 24 to 328 s each on 16 vCPUs (AMD EPYC).", "RPBE single point of a clean slab, with the search for lower states, in the DFT code (84 atoms): 362 s on 16 vCPUs (AMD EPYC).", "RPBE states of a free atom in the DFT code (1 atoms): 13 s on 8 vCPUs (AMD EPYC).", "RPBE points that settle a minimum, and its search for lower states, in the DFT code (85 atoms): 31 s on one H100.", "RPBE points that settle a saddle, and its search for lower states, in the DFT code, 2 runs (85 atoms): 37 to 52 s each on one H100."]}